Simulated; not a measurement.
{"formula": "Ba2ZnWO6", "space_group": "Fm-3m", "property": "the gap in a hybrid that is tuned to an exact condition in this crystal", "method": {"name": "an optimally tuned hybrid, starting from the crystal as relaxed in r²SCAN", "program": "Our DFT code; Quantum ESPRESSO 7.5 and the patched development version 8.0dev_s227 for the tuning; Wannier90 4.0.3", "run_in": "an optimally tuned hybrid with spin–orbit coupling", "in_general": "It is a PBE-based variant of Wing et al.'s hybrid (arXiv:2012.03278). Exact exchange has a share 1/ε∞ at long range. At short range it is tuned until removing an electron from a valence Wannier function costs its level's depth. Elements beyond Ni bring spin–orbit coupling. On 16 simple solids' measured cells, ours missed measured gaps by 0.13 eV on average, 0.4 at worst, allowing for omitted zero-point motion. Quantum ESPRESSO gives the energies, Wannier90 the function, pydefect the images' term and our DFT code the bands. Our own scripts find the share and the function's level and spread, and take spin–orbit coupling and off-mesh edges from a simpler hybrid.", "caveats": ["With r²SCAN's permittivity in place of a hybrid's, this version's gaps lay 0.1 eV under the published method's on average in 16 solids, and 0.3 eV under at most."]}, "notes": ["The crystal as relaxed in r²SCAN was calculated, with no atom moved, in a hybrid based on PBE whose share of exact exchange changes smoothly with the distance between electrons, from one value to another, and is half-way at 1.3 Å. That distance, set by a range parameter of 0.2 per bohr, is held fixed. Quantum ESPRESSO and Wannier90 tuned the share, and our DFT code gave the bands.", "None of the solids behind this hybrid's stated error has an element beyond Ba, so its error here may be larger."], "values": {"band_gap_by_the_optimally_tuned_hybrid_in_eV": 4.9, "excess_of_the_least_direct_gap_over_the_band_gap_by_the_optimally_tuned_hybrid_in_eV": 0.11, "tuned_share_of_exact_exchange_at_short_range_in_%": 21.3, "spread_of_the_Wannier_function_that_it's_tuned_on_in_Å²": 1.53}, "structure": {"cell": {"a": 8.126}, "sites": [["Ba", "8c", 0.25, 0.25, 0.25], ["Zn", "4a", 0, 0, 0], ["W", "4b", 0.5, 0.5, 0.5], ["O", "24e", 0.2627, 0, 0]], "relaxed_in": "r²SCAN", "starting_structure": "a calculated one from the Materials Project"}, "notes_on_the_results": {"notes": ["At long range the share is 21.9%, the inverse of the electronic permittivity, which by perturbation theory in r²SCAN is 4.57.", "The share at short range was tuned on a Wannier function of the topmost isolated valence bands (23 per formula unit). Of the functions nearest to O, which make up 100% of the levels near the valence top, it had the highest mean level in a first trial. Its centre is at O, and its spread is 1.53 Å².", "In exact theory, taking an electron out of the highest filled level costs just that level's depth. A solid's bands are too spread out to show whether a hybrid obeys this, so it is asked of the function. In a cell of 40 atoms, with 0.56 eV added for the hole's periodic images, taking the electron out cost 0.09 eV more than the depth at a share of 19%, and 0.30 eV less than the depth at a share of 29%. A straight line through those gives the tuned share, 21.3%. An error of a tenth in the images' term would move that by 1.4 points.", "Band gap in the tuned hybrid, with spin–orbit coupling: 4.90 eV, indirect, from L to X. The least direct gap is 5.01 eV, at X. Without the coupling the band gap is 4.97 eV."]}, "run_times": {"this_calculation": ["Our DFT code, r²SCAN DFPT permittivity and Born charges with their ground state (10 atoms, 4×4×4 k-mesh, 4×4×4 k-mesh for the field's response in a reduced basis): 82 s on 4 vCPUs (AMD EPYC).", "pydefect, image-charge correction: 2 s on 4 vCPUs (AMD EPYC).", "Our DFT code, PBE-based global hybrid single point with band energies (10 atoms, 4×4×4 k-mesh, bands at 1 k-point): 15 s on 16 vCPUs (AMD EPYC).", "Our DFT code, range-separated hybrid single point (10 atoms, 4×4×4 k-mesh): 14 s on 16 vCPUs (AMD EPYC).", "Our DFT code, r²SCAN+SOC single point with band energies (10 atoms, 4×4×4 k-mesh, with a search for the band edges over many further k-points): 22 s on 16 vCPUs (AMD EPYC).", "Our DFT code, PBE-based global hybrid+SOC single point (10 atoms, 4×4×4 k-mesh): 65 s on 16 vCPUs (Intel Xeon)."]}}